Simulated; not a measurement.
{"formula": "FeIr3Al2", "space_group": "P4/mmm", "property": "plasma frequency and Fermi velocity", "method": {"name": "r²SCAN", "program": "The DFT code and BoltzTraP2 26.3.1", "known_error": "In our tests on 28 metals, its plasma frequencies missed the measured ones by 13% in the median and were mostly too high, most of all in the magnets Fe and FeSn, at 1.7 and 2.6 times the measured."}, "notes": ["BoltzTraP2 interpolated the bands from 234 irreducible k-points. The sums over the Fermi surface are at 300 K, without spin–orbit coupling. The plasma frequency is Drude's, unscreened. All electrons are taken to have one mean free path λ, which isn't calculated. Correlations that make electrons heavier are left out.", "These are the figures of the magnetic order that is given, and can change much with that order.", "The remaining notes are on the crystal's structure and ground state.", "r²SCAN puts the magnetic metals Cr, Fe and Co too low in energy beside many of their compounds, so one that has been made can seem unstable, most of all where that element is among its competing phases.", "r²SCAN can give a metal moments that are too large, or that the real one lacks, and can choose the wrong order."], "structure": {"cell": {"a": 2.99, "c": 9.036}, "sites": [["Fe", "1a", 0, 0, 0], ["Ir", "1d", 0.5, 0.5, 0.5], ["Ir", "2h", 0.5, 0.5, 0.1698], ["Al", "2g", 0, 0, 0.3325]], "relaxed_in": "r²SCAN", "starting_structure": "a calculated one from the Alexandria database"}, "values": {"plasma_frequency_eV": 4.34, "rms_fermi_velocity_1e5_m_per_s": 6.63, "resistivity_times_mean_free_path_1e-16_ohm_m2": 20.7, "lowest_plasma_frequency_eV": 3.03, "highest_plasma_frequency_eV": 4.87, "resistivity_times_mean_free_path_along_best_axis_1e-16_ohm_m2": 15.9, "resistivity_times_mean_free_path_along_worst_axis_1e-16_ohm_m2": 53.0, "spin_polarisation_of_current_percent": 19}, "ground_state": {"method": "r²SCAN", "program": "dft", "energy_above_hull_meV_per_atom": 15, "magnetic_order": "ferromagnetic"}, "notes_on_the_results": {"notes": ["The plasma frequency is 4.87 eV in the ab plane and 3.03 along c, with a root mean square of 4.34.", "The resistivity times λ is 15.9 × 10⁻¹⁶ Ω m² in the ab plane and 53.0 along c, with a harmonic mean of 20.7.", "The mean plasma frequency is 3.35 eV for the majority spin and 2.76 eV for the minority spin, which add in squares. In these sums the two spins have 0.06 and 0.16 states per eV and atom, with root-mean-square velocities of 9.50 and 4.99 × 10⁵ m/s. With one relaxation time, the current's spin polarisation is 19%, in favour of the majority spin."]}, "run_times": {"this_property": ["r²SCAN single point with band energies (6 atoms, 1,152 k-points, bands at 105 k-points, spin-polarised): 28 s on 4 vCPUs (Intel Xeon).", "r²SCAN single point with band energies, 2 runs (6 atoms, 1,152 k-points, spin-polarised): 8 s (bands at 320 k-points) and 11 s (bands at 234 k-points) on 16 vCPUs (AMD EPYC).", "BoltzTraP2, band interpolation and Boltzmann transport, 2 runs (6 atoms, 13 bands): 27 s (234 irreducible k-points) and 28 s (105 irreducible k-points) on 4 vCPUs (AMD EPYC).", "Together these used 11 vCPU-minutes."]}}